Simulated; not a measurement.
{"title": "Dissociative adsorption, on bare Mo(110): aniline dissociates at a bond to H", "sort": "dissociative adsorption", "process": "Steps of this sort occur in an inhibitor's adsorption for area-selective deposition. These molecules and this surface are one of many combinations that were calculated for comparison, and need not be a working process.", "equation": "aniline → NHPh* + H*", "notation": "A star marks what is bound to the surface.", "surface": "bare Mo(110)", "molecules": ["aniline"], "series": [{"series": "on several surfaces: aniline dissociates at a bond to H", "what_changes": "the surface", "here": "bare Mo(110)"}, {"series": "on bare Mo(110): HY dissociates at a bond to H", "what_changes": "the molecule HY", "here": "aniline"}], "method": {"slab": "The slab was cut from the bulk crystal, with 4 atomic layers. The lowest 2 are held at the bulk's places. The cell has r²SCAN+rVV10's own lattice constants. For this record DFT relaxed all but the 32 held atoms of the slab's 64 (Mo₆₄), in a periodic cell of 10.89 by 10.89 Å at 109° (1.12 nm²) that is 22.5 Å high.", "dft": "Plane-wave PAW DFT in our DFT code, with a cutoff of 510 eV (around which the plane waves fade out), a 3×3 mesh of k-points centred on Γ, Gaussian smearing of 0.2 eV and a dipole correction. Each gas is one molecule in a box, at the same cutoff. Structures were converged on r²SCAN+rVV10's own forces, to 0.03 eV/Å unless a doubt says otherwise, by our optimiser, in which a learned potential only chooses the next point. Each energy is then a single point with a search for lower electronic states, magnetic ones included. The values in rev-vdW-DF2 and RPBE are such single points on r²SCAN+rVV10's structures, and not those methods' own minima or saddles. RPBE has no dispersion term, so can put a state that dispersion binds, as it does a large adsorbed molecule, far too high.", "search": "Paths were searched with the potential PET-MAD (PET-MAD-S 1.6, learned from r²SCAN without spin), with D3(BJ) added. From 2 choices of reacting atoms it relaxed 224 poses with the bonds half made, tried to climb from 32 of them to saddles, and drove the bonds from 20 other starts, and found 52 paths, repeats included. The choices were of these sorts: over one Mo atom; with the molecule's H brought to a Mo atom bonded to ten Mo, and its N to a Mo atom bonded to ten Mo. A second learned potential made 192 further searches for saddles and relaxed 200 poses of the adsorbed gas. 7 of the lowest paths were then tried in DFT. The record gives one that runs downhill from the gas if there is one, and otherwise the lowest, preferring those without side reactions. Each saddle has a negative curvature in DFT, and was followed down on both sides. A lower path, or another reaction altogether, may exist. Any barrier between the gas and the path's start wasn't searched for in DFT.", "zero_point_terms": "They are harmonic, from the vibrations of 15 atoms at and around the reacting bonds, with all the others held. Each is for r²SCAN+rVV10's own states, and needn't suit a method whose value is between others.", "warnings": "The optimiser's points go through the program's interface for dynamics, which can warn of a trajectory's energy whenever the search jumps to an unrelated structure. A real change of electronic state at a given structure shows against its single point, and is then listed as a doubt."}, "known_errors": ["This sort of step missed our check against measurements. Against 10 barriers from the gas to the dissociation of H₂, CH₄ and NH₃ on elemental metals, derived from experiments, r²SCAN+rVV10 was off by 0.34 eV on average (55% of their mean size), and too low in 9. Of 24 differences over 0.3 eV between those cases, r²SCAN+rVV10 had the right sign in 24, and was off by 0.26 eV (35%) on average. Most of the references are for a rigid face, where ours relaxes. That of H₂ on Ru is on the way in from the gas, where ours is a later saddle. No precursor was checked.", "In 97 random steps of this kind, searched with one potential, a second search with twice the tries found a path more than 0.1 eV lower, or one with no barrier, in 16, where barriers averaged 0.9 eV. Three slower ones hadn't ended, and neither search can find a mechanism that wasn't among its routes.", "On our structures, mostly of non-metals, VASP's single points repeated 133 of r²SCAN+rVV10's barriers to 0.008 eV on average (1% of their mean size), and 159 reaction energies to 0.012 eV (1%). A finer k-mesh moved such values by under 0.01 eV on average (under 1%), and by 0.17 eV at most.", "Energies are electronic ones, extrapolated to no smearing, with no zero-point, thermal or entropy terms and no spin–orbit coupling. They hold for this slab and coverage, and the slab's size wasn't varied for this case."], "reacting_bonds": {"site_and_mechanism": "over one Mo atom", "bonds_to_break": ["H72–N65"], "pairs_that_the_search_drew_together": ["H72–Mo52", "N65–Mo52"]}, "outcome": "One saddle was found on the path.", "values": [{"quantity": "barrier", "definition": "The energy of the saddle less that of the adsorbed complex. The path itself starts 0.12 eV above the latter, and no barrier between those two was calculated.", "eV": {"r²SCAN+rVV10": 0.92, "rev-vdW-DF2": 0.9, "RPBE": 0.86}, "agreement": "The slab's 2 methods with dispersion span 0.02 eV, or 2% of r²SCAN+rVV10's value.", "zero_point_term_to_add_eV": {"r²SCAN+rVV10": -0.2}}, {"quantity": "saddle's energy from the gas", "definition": "The energy of the saddle less that of the reactants apart. It's negative where the saddle lies below the gas's level.", "eV": {"r²SCAN+rVV10": -2.55, "rev-vdW-DF2": -2.26, "RPBE": -0.42}, "agreement": "The slab's 2 methods with dispersion agree on the sign, and span 0.29 eV, or 11% of r²SCAN+rVV10's value. RPBE, without dispersion, has the same sign as r²SCAN+rVV10.", "zero_point_term_to_add_eV": {"r²SCAN+rVV10": -0.27}}, {"quantity": "reverse barrier", "definition": "The energy of the saddle less that of the path's end.", "eV": {"r²SCAN+rVV10": 0.97, "rev-vdW-DF2": 0.89, "RPBE": 0.87}, "agreement": "The slab's 2 methods with dispersion span 0.08 eV, or 8% of r²SCAN+rVV10's value.", "zero_point_term_to_add_eV": {"r²SCAN+rVV10": -0.06}}, {"quantity": "adsorption energy", "definition": "The energy of the adsorbed complex less that of the reactants apart. It's negative where the gas binds, before it reacts. Only places near the reacting sites were searched.", "eV": {"r²SCAN+rVV10": -3.47, "rev-vdW-DF2": -3.16, "RPBE": -1.28}, "agreement": "The slab's 2 methods with dispersion agree on the sign, and span 0.31 eV, or 9% of r²SCAN+rVV10's value. RPBE, without dispersion, has the same sign as r²SCAN+rVV10.", "zero_point_term_to_add_eV": {"r²SCAN+rVV10": -0.07}}, {"quantity": "reaction energy", "definition": "The energy of the path's end less that of the reactants apart. It's negative where the step releases energy. The product is the minimum in which this path ends, and may not be the lowest.", "eV": {"r²SCAN+rVV10": -3.52, "rev-vdW-DF2": -3.14, "RPBE": -1.29}, "agreement": "The slab's 2 methods with dispersion agree on the sign, and span 0.38 eV, or 11% of r²SCAN+rVV10's value. RPBE, without dispersion, has the same sign as r²SCAN+rVV10.", "zero_point_term_to_add_eV": {"r²SCAN+rVV10": -0.21}}, {"quantity": "reaction energy to the lowest product found", "definition": "The same equation's energy, to the lowest product of a separate search over sites and conformers, which a learned potential proposed and DFT relaxed. No path to that product was calculated. This case's series take this value. Its route or site, before it relaxed: with the molecule's H brought to a Mo atom bonded to ten Mo, and its N to a Mo atom bonded to ten Mo. In it N65 is bonded to H73, C66, Mo64 and Mo52; H72 is bonded to Mo53, Mo54 and Mo49.", "eV": {"r²SCAN+rVV10": -4.07, "rev-vdW-DF2": -3.67, "RPBE": -1.67}, "agreement": "The slab's 2 methods with dispersion agree on the sign, and span 0.40 eV, or 10% of r²SCAN+rVV10's value. RPBE, without dispersion, has the same sign as r²SCAN+rVV10."}], "rate_constants": {"about": "log₁₀ of rates in s⁻¹ over one saddle at one site, by harmonic transition-state theory. Each takes its method's energies, and r²SCAN+rVV10's quantum vibrations of the atoms that the zero-point terms cover, with those under 50 cm⁻¹ raised to that. The spread is that of the methods with dispersion. It isn't the whole error, since tunnelling, other paths, anharmonic motion and the other atoms' entropy are left out. None is given where a barrier is too low for the theory, or from a molecule that the method binds by under 3kT. They haven't been checked against measurements, and aren't rates of growth or etching.", "tables": [{"of": "From the adsorbed complex over the saddle. The molecule can desorb instead, so this doesn't rank gases by how readily they react.", "rates": [{"celsius": 100, "log10_per_second": {"r²SCAN+rVV10": 3.2, "rev-vdW-DF2": 3.4, "RPBE": 4.0}, "spread_in_decades": 0.2}, {"celsius": 200, "log10_per_second": {"r²SCAN+rVV10": 5.3, "rev-vdW-DF2": 5.5, "RPBE": 5.9}, "spread_in_decades": 0.2}, {"celsius": 300, "log10_per_second": {"r²SCAN+rVV10": 6.7, "rev-vdW-DF2": 6.9, "RPBE": 7.2}, "spread_in_decades": 0.2}, {"celsius": 400, "log10_per_second": {"r²SCAN+rVV10": 7.7, "rev-vdW-DF2": 7.8, "RPBE": 8.1}, "spread_in_decades": 0.1}]}, {"of": "Backwards from the path's end over the saddle.", "rates": [{"celsius": 100, "log10_per_second": {"r²SCAN+rVV10": 0.4, "rev-vdW-DF2": 1.6, "RPBE": 1.8}, "spread_in_decades": 1.2}, {"celsius": 200, "log10_per_second": {"r²SCAN+rVV10": 3.1, "rev-vdW-DF2": 4.0, "RPBE": 4.2}, "spread_in_decades": 0.9}, {"celsius": 300, "log10_per_second": {"r²SCAN+rVV10": 4.9, "rev-vdW-DF2": 5.6, "RPBE": 5.8}, "spread_in_decades": 0.7}, {"celsius": 400, "log10_per_second": {"r²SCAN+rVV10": 6.1, "rev-vdW-DF2": 6.8, "RPBE": 6.9}, "spread_in_decades": 0.7}]}]}, "states": {"about": "All of these are r²SCAN+rVV10's, unless a key names another method. An atom's number is its place in the cell, and a bonded neighbour is any atom within about 1.3 times the sum of the covalent radii, which at a saddle can be a mere contact. Energies count from the surface before the step, with any arriving gas far away. An imaginary wavenumber is from DFT's curvature along a direction that the optimiser's model gave, so its size is a lower limit. Where a molecule has no bound empty level, its LUMO is a state of its box. A d band's centre is taken from 10 eV below the Fermi level to 5 eV above. The dipole is the whole cell's, and is positive where its positive end is on top.", "in_order": [{"state": "the surface before the step", "is": "a minimum", "bonded_neighbours_Å": {"Mo52": "10 Mo at 2.65 to 3.14"}, "bader_charges_e": {"Mo52": -0.07}, "work_function_eV": 4.74, "d_band_centres_from_the_fermi_level_eV": {"Mo52": -0.34}, "dipole_e_Å": 0.08}, {"state": "the arriving gas", "is": "a molecule of C₆H₇N", "lengths_Å": {"H72–N65": 1.01}, "bonded_neighbours_Å": {"N65": "H72 1.01, H73 1.01, C66 1.39", "H72": "N65 1.01"}, "bader_charges_e": {"N65": -1.15, "H72": 0.39}, "homo_lumo_gap_eV": {"r²SCAN+rVV10": 4.29}}, {"state": "the adsorbed complex", "is": "a minimum off the path, the lowest that was found with the gas whole, which may lie at another site", "energy_eV": -3.47, "lengths_Å": {"H72–N65": 1.01, "C67–Mo56": 2.2, "C71–Mo53": 2.2}, "bonded_neighbours_Å": {"Mo53": "C71 2.20, C70 2.60, 10 Mo at 2.70 to 3.20", "Mo56": "C67 2.20, C66 2.52, C68 2.54, 10 Mo at 2.70 to 3.17", "N65": "H72 1.01, H73 1.01, C66 1.44, Mo52 2.30", "C67": "H74 1.08, C66 1.43, C68 1.46, Mo56 2.20", "C71": "H78 1.09, C70 1.45, C66 1.45, Mo53 2.20", "H72": "N65 1.01"}, "bader_charges_e": {"Mo53": 0.27, "Mo56": 0.28, "N65": -1.16, "C67": -0.18, "C71": -0.19, "H72": 0.41, "sum over the atoms from the gas": -0.97}, "work_function_eV": 3.56, "dipole_e_Å": 0.78, "other_bonds_since_the_reactants": "Mo53–C70, Mo53–C71, Mo56–C66, Mo56–C67, Mo56–C68, Mo57–C68, Mo57–C69, Mo57–C70 and 1 more formed"}, {"state": "the path's start", "is": "a minimum", "energy_eV": -3.35, "lengths_Å": {"H72–N65": 1.01, "H72–Mo52": 2.81, "N65–Mo52": 2.27}, "other_bonds_since_the_reactants": "Mo51–C70, Mo51–C71, Mo52–C66, Mo55–C68, Mo55–C69, Mo55–C70, Mo56–C67 and Mo56–C68 formed"}, {"state": "the saddle", "is": "a saddle", "energy_eV": -2.55, "lengths_Å": {"H72–N65": 1.4, "H72–Mo52": 1.95, "N65–Mo52": 2.32}, "imaginary_wavenumber_per_cm": 1365, "bonded_neighbours_Å": {"Mo52": "H72 1.95, N65 2.32, C66 2.57, 10 Mo at 2.68 to 3.17", "N65": "H73 1.02, C66 1.37, Mo52 2.32", "H72": "Mo52 1.95"}, "bader_charges_e": {"Mo52": 0.26, "N65": -1.16, "H72": -0.01, "sum over the atoms from the gas": -1.17}, "work_function_eV": 4.01, "dipole_e_Å": 0.51, "other_bonds_since_the_reactants": "Mo51–C70, Mo51–C71, Mo52–C66, Mo55–C68, Mo55–C69, Mo55–C70, Mo56–C67 and Mo56–C68 formed"}, {"state": "the path's end", "is": "a minimum", "energy_eV": -3.52, "lengths_Å": {"H72–N65": 2.49, "H72–Mo52": 2.17, "N65–Mo52": 2.14}, "bonded_neighbours_Å": {"Mo52": "N65 2.14, H72 2.17, C66 2.52, 10 Mo at 2.66 to 3.25", "N65": "H73 1.02, C66 1.36, Mo52 2.14", "H72": "Mo64 1.88, Mo63 1.91, Mo52 2.17"}, "bader_charges_e": {"Mo52": 0.45, "N65": -1.16, "H72": -0.46, "sum over the atoms from the gas": -1.65}, "work_function_eV": 4.1, "dipole_e_Å": 0.45, "other_bonds_since_the_reactants": "Mo51–C70, Mo51–C71, Mo52–C66, Mo55–C68, Mo55–C69, Mo55–C70, Mo56–C67, Mo56–C68 and 2 more formed"}]}, "structures": {"about": "Positions in Å of the reacting groups and the atoms that hold them, with the vacuum along +z. The slab is periodic in its plane, so two bonded atoms may be printed a cell apart. The minima and saddles are r²SCAN+rVV10's.", "the path's start": "Mo51 5.45 -0.01 12.66; Mo52 4.48 2.60 12.66; Mo55 8.21 -0.02 12.71; Mo56 7.27 2.56 12.67; Mo63 2.71 -0.01 12.57; Mo64 1.80 2.56 12.57; N65 4.55 2.52 14.92; C66 5.70 1.70 14.79; C67 6.99 2.34 14.88; C68 8.15 1.49 14.79; C69 8.04 0.05 14.88; C70 6.71 -0.54 14.75; C71 5.53 0.28 14.87; H72 3.75 2.05 15.31; H73 4.72 3.42 15.37; H74 7.07 3.31 15.36; H75 9.10 1.92 15.13; H76 8.82 -0.51 15.37; H77 6.62 -1.57 15.08; H78 4.65 -0.12 15.35", "the saddle": "Mo51 5.45 -0.04 12.62; Mo52 4.50 2.58 12.68; Mo55 8.19 -0.01 12.73; Mo56 7.26 2.56 12.66; Mo63 2.71 -0.01 12.60; Mo64 1.81 2.56 12.59; N65 4.37 2.37 14.98; C66 5.54 1.67 14.84; C67 6.84 2.33 14.87; C68 8.02 1.51 14.85; C69 7.95 0.07 14.90; C70 6.65 -0.55 14.74; C71 5.44 0.23 14.84; H72 3.31 2.04 14.13; H73 4.49 3.36 15.20; H74 6.90 3.31 15.33; H75 8.95 1.96 15.19; H76 8.75 -0.49 15.37; H77 6.57 -1.60 15.06; H78 4.56 -0.20 15.29", "the path's end": "Mo51 5.49 0.00 12.66; Mo52 4.51 2.64 12.79; Mo55 8.20 -0.01 12.71; Mo56 7.28 2.57 12.64; Mo63 2.73 -0.03 12.59; Mo64 1.78 2.57 12.58; N65 4.69 2.72 14.92; C66 5.80 1.93 14.84; C67 7.13 2.48 14.86; C68 8.26 1.59 14.75; C69 8.08 0.16 14.89; C70 6.74 -0.37 14.85; C71 5.60 0.49 14.86; H72 2.88 1.53 13.69; H73 4.95 3.67 15.20; H74 7.28 3.47 15.28; H75 9.23 1.99 15.05; H76 8.87 -0.43 15.35; H77 6.61 -1.39 15.19; H78 4.67 0.14 15.31"}, "run_times": ["search for the step's paths with the learned potential PET-MAD and D3(BJ) (78 atoms): 930 s on 16 vCPUs (AMD EPYC).", "first guesses at the step's saddles with the learned potential PET-MAD and D3(BJ) (78 atoms): 200 s on 16 vCPUs (AMD EPYC).", "searches for saddles and their ends with a learned potential, and not DFT, 3 runs (78 atoms): 26 to 84 s each on one shared H100.", "turning groups about their bonds, with no energies: 2 s on 4 vCPUs (Intel Xeon).", "relaxations with a learned potential, and not DFT, 2 runs (78 atoms): 49 s each on one shared H100.", "checks of the proposed structures with the learned potential PET-MAD and D3(BJ), 2 runs (78 atoms): 19 to 68 s each on 8 vCPUs (AMD EPYC, Intel Xeon).", "r²SCAN+rVV10 relaxation in our DFT code, with the learned potential PET-MAD choosing the steps, 9 runs (64 to 78 atoms): 86 to 263 s each on 16 vCPUs (AMD EPYC, Intel Xeon).", "r²SCAN+rVV10 single point in our DFT code, with a search for lower electronic states, 12 runs (64 to 78 atoms): 419 to 835 s each on 16 vCPUs (AMD EPYC, Intel Xeon).", "r²SCAN+rVV10 relaxation of a molecule in our DFT code, with the learned potential PET-MAD choosing the steps (14 atoms): 29 s on 8 vCPUs (AMD EPYC).", "r²SCAN+rVV10 single point of a molecule in our DFT code, with a search for lower electronic states (14 atoms): 40 s on 8 vCPUs (AMD EPYC).", "r²SCAN+rVV10 search for saddles and their ends in our DFT code, with the learned potential PET-MAD choosing the steps (78 atoms): 3,865 s on 16 vCPUs (Intel Xeon).", "search for the lowest product with the learned potential PET-MAD and D3(BJ) (78 atoms): 389 s on 16 vCPUs (AMD EPYC).", "rev-vdW-DF2 single point in our DFT code, with a search for lower electronic states, 2 runs (64 to 78 atoms): 292 to 303 s each on 16 vCPUs (AMD EPYC).", "RPBE single point in our DFT code, with a search for lower electronic states, 2 runs (64 to 78 atoms): 292 to 344 s each on 16 vCPUs (AMD EPYC).", "rev-vdW-DF2 single point of a molecule in our DFT code, with a search for lower electronic states (14 atoms): 44 s on 8 vCPUs (Intel Xeon).", "RPBE single point of a molecule in our DFT code, with a search for lower electronic states (14 atoms): 23 s on 8 vCPUs (Intel Xeon).", "rev-vdW-DF2 single points on 3 structures in our DFT code, with a search for lower electronic states (78 atoms): 1,976 s on 16 vCPUs (Intel Xeon).", "RPBE single points on 3 structures in our DFT code, with a search for lower electronic states (78 atoms): 1,053 s on 16 vCPUs (AMD EPYC).", "r²SCAN+rVV10 force constants by finite differences in our DFT code, 4 runs (64 to 78 atoms): 189 to 3,611 s each on 16 vCPUs (AMD EPYC).", "r²SCAN+rVV10 force constants by finite differences in our DFT code (14 atoms): 558 s on 8 vCPUs (Intel Xeon)."]}